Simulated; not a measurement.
{"formula": "C10H13NO4", "space_group": "P-1", "property": "band gap", "method": {"name": "HSE06, without phonons or spin–orbit coupling, but for the values that name the coupling", "program": "dft", "known_error": ""}, "notes": ["Coordinates of k are in the reciprocal axes of the conventional cell."], "structure": {"cell": {"a": 5.78, "b": 6.262, "c": 13.714, "alpha": 86.83, "beta": 80.03, "gamma": 80.54}, "sites": [["C", "2i", -0.0115, 0.0604, 0.1467], ["C", "2i", -0.0062, 0.1023, 0.2525], ["C", "2i", 0.2156, 0.7521, 0.6969], ["C", "2i", 0.1846, 0.0123, 0.2939], ["C", "2i", 0.2116, 0.0569, 0.3969], ["C", "2i", 0.2413, 0.5502, 0.1798], ["C", "2i", 0.2376, 0.3245, 0.5072], ["C", "2i", 0.3343, 0.7641, 0.1468], ["C", "2i", 0.3795, 0.8589, 0.2401], ["C", "2i", 0.4376, 0.274, 0.9291], ["H", "2i", 0.0868, 0.5786, 0.2384], ["H", "2i", 0.083, 0.3, 0.562], ["H", "2i", 0.1469, 0.8771, 0.0293], ["H", "2i", 0.2177, 0.7494, 0.6177], ["H", "2i", 0.1876, 0.4838, 0.1167], ["H", "2i", 0.2244, 0.5874, 0.7286], ["H", "2i", 0.2558, 0.4948, 0.4992], ["H", "2i", 0.3755, 0.809, 0.7103], ["H", "2i", 0.3115, 0.4052, 0.9037], ["H", "2i", 0.3802, 0.4343, 0.2065], ["H", "2i", 0.3967, 0.2264, 0.5269], ["H", "2i", 0.3569, 0.1271, 0.9411], ["H", "2i", 0.4804, 0.3174, 0.999], ["O", "2i", 0.1628, 0.8278, 0.897], ["O", "2i", 0.2018, 0.2669, 0.4105], ["O", "2i", 0.244, 0.915, 0.459], ["O", "2i", 0.4341, 0.2003, 0.7289], ["N", "2i", 0.154, 0.9071, 0.1018]], "relaxed_in": "r²SCAN+rVV10", "starting_structure": "a measured one from the Crystallography Open Database"}, "values": {"band_gap_eV": 3.65, "gap_type": "indirect, but nearly direct", "valence_top_at": "Γ", "conduction_bottom_at": "zone-boundary point k = (0.5, 0.5, 0.5)", "least_direct_gap_eV": 3.68, "least_direct_gap_at": "zone-boundary point k = (0.5, 0.5, 0.5)", "band_gap_with_spin_orbit_eV": 3.65}, "ground_state": {"method": "r²SCAN+rVV10", "program": "dft", "energy_above_hull_meV_per_atom": 187, "band_gap_eV": 2.45, "magnetic_order": "none"}, "notes_on_the_results": {"notes": ["Spin–orbit coupling doesn't change the gap in r²SCAN on this structure, and so is taken not to change HSE06's.", "The remaining notes are on the crystal's structure and ground state.", "Its volume ends 9% smaller than in the measured structure from which it began. The calculation leaves out thermal and zero-point expansion."]}, "run_times": {"this_property": ["HSE06 single point with band energies (56 atoms, 24 k-points, bands at 4 k-points): 33 s on 32 vCPUs (Intel Xeon).", "r²SCAN single point, 2 runs (56 atoms): 10 s (24 k-points) and 24 s (96 k-points) on 16 vCPUs (Intel Xeon).", "r²SCAN single point with band energies, 2 runs (56 atoms, 24 k-points): 12 s (bands at 30 k-points) and 33 s (bands at 83 k-points) on 16 vCPUs.", "r²SCAN+SOC single point with band energies (56 atoms, 24 k-points, with a search for the band edges over many further k-points): 54 s on 16 vCPUs (Intel Xeon).", "Together these used 53 vCPU-minutes.", "Of these, the runs added for a study of the band edges with spin–orbit coupling (methods run: r²SCAN, r²SCAN+SOC) used 35 vCPU-minutes.", "A calculation may also rest on runs that weren't added for it."]}}